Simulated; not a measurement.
{"step": "SiH2OC(CH3)(CHC(CH3)(O))* → acac* + SiH2*", "abbreviations": {"acac": "acetylacetonate, C5H7O2"}, "face": "Co(0001)", "about": "Part of a network of reactions for the thermal atomic layer deposition of Co on itself. The slab was cut from the crystal at rev-vdW-DF2's lattice (a = 2.478, c = 4.003 Å), and is 6.0 Å thick, with its lowest 50% of atoms held. It's a magnet in rev-vdW-DF2, with up to 1.7 μB on an atom, and the learned potentials that proposed its structures take no spin. In rev-vdW-DF2's tests of this slab with Cl, CO and an adatom, a finer k-mesh than the energies' moved an energy of adsorption by up to 0.02 eV (1.2%), a wider cell (where the site was the same) by 0.01 eV (0.7%), and more held layers by 0.02 eV (0.9%), where the percentages are of those energies' mean size. r²SCAN+rVV10 makes the clean slab a stronger magnet than rev-vdW-DF2 does (1.80 μB an atom against 1.67), and can stand apart on it: counted from CH₄ and H₂, it puts a C atom 0.67 eV higher, against at most 0.13 on the pure metals without spin.", "method": "Plane-wave PAW DFT in our DFT code. rev-vdW-DF2 made the structures and vibrations, from starts that learned potentials proposed, and r²SCAN+rVV10, optB88-vdW and RPBE are single points on those structures. optB88-vdW is close kin to rev-vdW-DF2, so their agreement shows little, and RPBE has no dispersion, so it binds large fragments too weakly. A star marks what is adsorbed. Each fragment is alone in its cell on a clean face, where a film that grows is crowded and rough. Energies are electronic, with no zero-point energy unless they say so. The slab is Co64, with its lowest 32 atoms held, in a cell of 0.85 nm² by 22.5 Å, with a dipole correction. Its k-mesh is 2×2 shifted for structures and 3×3 shifted for energies, which are extrapolated from a Gaussian smearing of 0.2 eV. Each energy had a search for lower electronic states. rev-vdW-DF2's also tested for a magnet, and the other methods have spin only where it found one. Wavenumbers are with the slab held still, so by the reduced mass the stretch of a bond to one of its atoms is too low, by up to about half where that atom is much the lighter. Reactants and products are each at their lowest found, and apart, from runs that aren't among those timed here. Atoms count as bonded within 1.22 times the sum of their covalent radii plus 0.1 Å, and hollows of different stacking aren't told apart.", "search": "The learned potential PET-MAD began 36 scans and 80 guesses with the bonds half made, and refined the lowest, which it also tried at 24 other places. Another learned potential climbed from 32 copies of the lowest tops. A second search began from a low pose of SiH2OC(CH3)(CHC(CH3)(O))* that DFT had relaxed. DFT tried 2 of the lowest paths, and a lower one may exist. Moves between sites and conformers are taken to be faster than the step. One calculator jumped between all these structures, which is the likely cause of any warning on its trajectory's energy.", "known_errors": ["Against 15 barriers of small molecules on Ru, Rh, Ir and NiAl, derived from measurements (three are those of functionals that match molecular beams, one of them RPBE), the mean absolute error was 0.41 eV (46% of the mean size) in rev-vdW-DF2, 0.50 (55%) in r²SCAN+rVV10, 0.35 (39%) in optB88-vdW and 0.16 (18%) in RPBE. On average rev-vdW-DF2 put the 7 from the gas 0.56 eV (77%) too low, the 5 splittings on the surface 0.29 eV (31%) too low and the 3 recombinations 0.28 eV (22%) too high. In rev-vdW-DF2, 29 differences between them of over 0.2 eV (0.87 on average) were 58% off, and 86% had the right sign. So rev-vdW-DF2 missed our pass mark (0.2 eV and 25%, with differences under 50% off and 85% right in sign). RPBE met it. Trends between faces are barely tested. No measured case had a halogen, a precursor or a large ligand, or was on Mo or a silicide.", "A random 162 steps were searched again on PET-MAD alone, about three times as hard and from another seed. In rev-vdW-DF2 its top was over 0.1 eV lower (about 14% of a typical barrier) in 24, and that much higher in 11. Only 10 of the lower ones were converged saddles that lead to the products, and those were at most 0.5 eV lower.", "As a test of the program alone, VASP made r²SCAN+rVV10 single points on the same structures for 1099 steps of smaller fragments without spin. Its barriers differed from our DFT code's by a mean 0.004 eV (0.6% of their mean size), and by at most 0.03."], "outcome": "The top is a saddle that was converged on DFT's forces, with a negative curvature along its mode. DFT relaxations from its two sides gave the structures before and after it. Those could stop at 0.05 eV/Å, so either may be a shelf and no true minimum.", "top_above_the_reactants_eV": {"rev-vdW-DF2": 0.75, "r²SCAN+rVV10": 0.88, "optB88-vdW": 0.74, "RPBE": 0.82, "range": "0.14 eV, 18% of their mean size (0.14 eV without RPBE)"}, "reaction_energy_eV": {"rev-vdW-DF2": 0.24, "r²SCAN+rVV10": 0.24, "optB88-vdW": 0.23, "RPBE": 0.2, "range": "0.04 eV, 18% of their mean size (0.01 eV without RPBE)", "signs": "agree"}, "rates": {"about": "By transition-state theory, at kT/h over the highest in free energy of the top and the two sides, with no tunnelling, diffusion or count of equivalent paths. Where two fragments meet, a constant is per site, and is to be multiplied by both coverages. The adsorbate's atoms vibrate harmonically on a rigid slab, with imaginary modes and those under 50 cm⁻¹ raised to that, which understates the entropy of what is loosely bound.", "°C": [200, 300, 400], "forward": {"rev-vdW-DF2_zero_point_change_to_the_top_eV": 0.0, "rev-vdW-DF2_prefactor_over_the_top_at_300_°C_per_s": "3.8e+12", "log10_rate_constant_per_s": {"rev-vdW-DF2": [4.6, 6.0, 7.0], "r²SCAN+rVV10": [3.2, 4.8, 6.0], "optB88-vdW": [4.7, 6.1, 7.1], "RPBE": [3.8, 5.4, 6.5], "range": [1.5, 1.3, 1.1], "range_without_RPBE": [1.5, 1.3, 1.1]}}, "backward": {"rev-vdW-DF2_zero_point_change_to_the_top_eV": -0.01, "rev-vdW-DF2_prefactor_over_the_top_at_300_°C_per_s": "4.9e+12", "log10_rate_constant_per_s": {"rev-vdW-DF2": [7.4, 8.3, 9.0], "r²SCAN+rVV10": [5.9, 7.1, 7.9], "optB88-vdW": [7.4, 8.3, 9.0], "RPBE": [6.2, 7.3, 8.1], "range": [1.5, 1.2, 1.1], "range_without_RPBE": [1.5, 1.2, 1.1]}}}, "in_rev-vdW-DF2": {"apart": {"SiH2OC(CH3)(CHC(CH3)(O))*": "C to 1 Co (×2); O to 2 Co; C to 3 Co; Si to 3 Co; H to 1 Co", "acac*": "C to 1 Co (×2); O to 2 Co (×2); C to 2 Co", "SiH2*": "Si to 3 Co; H to 1 Co"}, "along_the_path": {"before": {"eV_against_the_top_on_the_structures_mesh": -0.45, "parting_O14–Si15_Å": 1.7, "bonded": "C to 1 Co (×2); O to 2 Co; C to 2 Co; Si to 3 Co; H to 1 Co"}, "top": {"eV_against_the_top_on_the_structures_mesh": 0.0, "parting_O14–Si15_Å": 2.41, "bonded": "C to 1 Co (×2); O to 2 Co (×2); C to 2 Co; Si to 3 Co; H to 1 Co"}, "after": {"eV_against_the_top_on_the_structures_mesh": -0.25, "parting_O14–Si15_Å": 3.44, "bonded": "C to 1 Co (×2); O to 2 Co (×2); C to 2 Co; Si to 3 Co; H to 1 Co"}}, "at_the_top": {"bonds_to_the_slab_Å": {"C5–Co(s)": [2.02], "O6–Co(s)": [1.98, 2.12], "C7–Co(s)": [2.25, 2.25], "C9–Co(s)": [2.01], "O14–Co(s)": [2.06, 2.15], "Si15–Co(s)": [2.17, 2.21, 2.41], "H17–Co(s)": [1.59]}, "own_bonds_Å": {"C1–C5": 1.51, "C5–O6": 1.36, "C5–C7": 1.46, "C7–C9": 1.46, "C9–C10": 1.51, "C9–O14": 1.37, "Si15–H16": 1.5, "Si15–H17": 1.73}, "bader_charge_e": -0.88, "bader_charges_e": {"C1": 0.03, "C5": 0.49, "O6": -1.05, "C7": -0.17, "C9": 0.46, "C10": 0.03, "O14": -1.08, "Si15": 1.33}, "work_function_eV": {"clean": 5.21, "with_it": 4.08}, "d_band_centre_of_the_bonded_atoms_when_clean_eV": -1.39, "moment_of_the_cell_μB": {"clean": 106.89, "with_it": 104.29}, "largest_move_of_a_slab_atom_Å": 0.14, "wavenumbers_cm-1": "54 92 108 115 153 192 197 206 222 235 246 264 328 348 358 378 444 456 469 518 533 553 611 802 817 891 909 932 972 989 997 1093 1177 1198 1215 1341 1345 1355 1401 1407 1418 1420 1587 2110 2901 2902 2959 2962 3009 3013 3017", "structure_Å": "C1 0.00 0.00 2.93; H2 -0.23 -1.03 2.61; H3 -0.94 0.57 2.99; H4 0.45 -0.05 3.94; C5 0.97 0.65 1.98; O6 2.08 -0.09 1.69; C7 1.05 2.11 1.93; H8 0.18 2.61 2.38; C9 2.28 2.90 2.00; C10 2.35 4.06 2.97; H11 2.57 3.68 3.98; H12 3.15 4.75 2.68; H13 1.40 4.61 2.99; O14 3.46 2.25 1.77; Si15 5.87 2.27 1.71; H16 5.87 2.36 3.20; H17 5.45 0.60 1.60; Co(s) 0.51 1.01 0.05; Co(s) 1.82 -1.19 0.07; Co(s) 3.10 0.91 0.12; Co(s) 1.76 3.15 0.07; Co(s) 4.28 3.11 0.10; Co(s) 5.59 0.86 0.03; Co(s) 6.82 3.17 -0.03"}}, "doubts": ["Some of these results are doubtful; see the notes after them."], "notes_on_the_results": {"doubts": ["On a rigid slab the saddle has no imaginary mode, so its lowest one is left out of the rates."]}, "run_times": ["a search for a fragment's poses with the learned potential PET-MAD (81 atoms): 868 s on 16 vCPUs (AMD EPYC).", "a search for a step's saddles with the learned potential PET-MAD, 2 runs (81 atoms): 1,450 to 4,809 s each on 16 vCPUs (Intel Xeon).", "rev-vdW-DF2 search for a saddle and its ends in our DFT code, with the learned potential PET-MAD choosing the steps, 2 runs (81 atoms): 352 to 2,603 s each on 16 vCPUs (AMD EPYC).", "rev-vdW-DF2 relaxation of a slab in our DFT code (64 atoms): 82 s on 16 vCPUs (Intel Xeon).", "rev-vdW-DF2 single point on a slab in our DFT code, with a search for lower electronic states, 3 runs (64 to 81 atoms): 138 to 294 s each on 16 vCPUs (Intel Xeon).", "r²SCAN+rVV10 single point on a slab in our DFT code, with a search for lower electronic states, 2 runs (64 to 81 atoms): 241 to 547 s each on 16 vCPUs (AMD EPYC).", "optB88-vdW single point on a slab in our DFT code, with a search for lower electronic states, 2 runs (64 to 81 atoms): 170 to 277 s each on 16 vCPUs (AMD EPYC, Intel Xeon).", "RPBE single point on a slab in our DFT code, with a search for lower electronic states, 2 runs (64 to 81 atoms): 124 to 142 s each on 16 vCPUs (AMD EPYC, Intel Xeon).", "searches for saddles and their ends with a learned potential, and not DFT (81 atoms): 33 s on one shared H100.", "rev-vdW-DF2 force constants of an adsorbate by finite differences in our DFT code, 3 runs (81 atoms): 532 to 1,523 s each on 16 vCPUs (AMD EPYC, Intel Xeon)."]}